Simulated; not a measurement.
{"formula": "Ti3GeO7", "space_group": "P2_1/m", "property": "quasiparticle band gap", "method": {"name": "G₀W₀ from r²SCAN with the DFT code's correction for the incomplete basis, without phonons or spin–orbit coupling, but for the values that name the coupling", "program": "The DFT code, with the basis correction from", "known_error": "In our tests on 28 compounds of Ti, V or Cr, G₀W₀ from r²SCAN with the basis correction and the self-energy's diagonal alone missed 9 measured band gaps by 0.3 eV on average (by 6% in the median) and by 0.9 at worst, and was too wide in 7 and too narrow in 2. It lay from 0.27 eV below to 2.61 eV above the 19 measured optical gaps, which excitons can lower, and differed from them by 32% in the median. Spin–orbit coupling was included in 24 of those tests."}, "notes": ["For the gap with spin–orbit coupling, each band edge is moved as the coupling moves it in r²SCAN.", "Excitons absorb light below this gap: by some tens of meV in a covalent semiconductor, by up to several tenths of an eV in an oxide, and by 1 to 4 eV where molecular ions or separate groups, such as NO₂⁻ or VO₄³⁻, hold them.", "Coordinates of k are in the reciprocal axes of the conventional cell."], "values": {"band_gap_eV": 3.18, "gap_type": "indirect", "valence_top_at": "zone-boundary point k = (0.5, 0.5, 0)", "conduction_bottom_at": "zone-boundary point k = (0.5, 0, 0)", "least_direct_gap_eV": 3.57, "least_direct_gap_at": "zone-boundary point k = (0.5, 0, −0.5)", "numerical_error_eV": 0.25, "quasiparticle_weight_at_valence_top": 0.75, "quasiparticle_weight_at_conduction_bottom": 0.73, "gap_between_the_same_states_in_r²SCAN_eV": 2.06, "gap_between_the_same_states_with_bare_exchange_eV": 12.8, "band_gap_with_spin_orbit_eV": 3.18, "least_direct_gap_with_spin_orbit_eV": 3.57}, "structure": {"cell": {"a": 6.537, "b": 3.753, "c": 10.677, "beta": 96.82}, "sites": [["Ti", "2e", 0.0502, 0.25, 0.3936], ["Ti", "2e", 0.193, 0.25, 0.0642], ["Ti", "2e", 0.7417, 0.25, 0.1603], ["Ge", "2e", 0.4714, 0.25, 0.6206], ["O", "2e", 0.0639, 0.25, 0.2171], ["O", "2e", 0.2438, 0.25, 0.8803], ["O", "2e", 0.3475, 0.25, 0.4555], ["O", "2e", 0.4539, 0.25, 0.1275], ["O", "2e", 0.7451, 0.25, 0.334], ["O", "2e", 0.8565, 0.25, 0.9827], ["O", "2e", 0.9681, 0.25, 0.5738]], "relaxed_in": "r²SCAN+U (U = 1.4 eV on Ti)", "starting_structure": "a guess, made by putting other elements into another crystal's structure, and relaxing or resizing it with learned potentials"}, "ground_state": {"method": "r²SCAN+U", "program": "dft", "energy_above_hull_meV_per_atom": 83, "band_gap_eV": 2.21, "magnetic_order": "none"}, "notes_on_the_results": {"notes": ["G₀W₀ starts from r²SCAN without the U, whose gap on this structure is 2.05 eV.", "On 30 k-points, with the screening and the empty bands cut off at 100 eV, G₀W₀'s gap is an unconverged 3.34 eV between the final edge states. Extrapolating the mesh, from 12 and 30 points, changes that by +0.02 eV. The DFT code's own correction for the incomplete basis, taken from two further runs on that finer mesh, one without it and one with it and with the program's own choice of bands and screening cutoff, changes it by −0.17 eV. An edge lies between the mesh's points, where the correction is interpolated. The numerical error is about ±0.25 eV, mostly from the basis. The basis's share of that error isn't measured for this crystal, but is taken as 40% of the correction, and at least 0.25 eV.", "The compact d levels of Ti converge very slowly with the basis in GW, so where they form a band edge, the gap rests on the DFT code's correction for that basis, and may be off by a few tenths of an eV. Its accuracy isn't established for Ti, where the error may be larger.", "Spin–orbit coupling changes r²SCAN's gap by under 0.02 eV.", "As is usual, this G₀W₀ takes only the self-energy's diagonal, and linearises the quasiparticle equation. The weights Z are from the runs without the basis correction.", "The DFT code gives the quasiparticle levels and their correction for the basis, and our own scripts extrapolate them in k-points and interpolate them onto a denser mesh of k-points."]}, "run_times": {"this_property": ["G₀W₀@r²SCAN quasiparticle energies with their ground state (22 atoms, 12 k-points, 683 bands, 100 eV screening cutoff): 38 s on 4 vCPUs (AMD EPYC).", "G₀W₀@r²SCAN quasiparticle energies with their ground state (22 atoms, 30 k-points, 683 bands, 100 eV screening cutoff): 50 s on 16 vCPUs (AMD EPYC).", "r²SCAN+U single point with band energies, 2 runs (22 atoms, 150 k-points): 8 s (bands at 2 k-points) and 11 s (bands at 14 k-points) on 16 vCPUs (AMD EPYC).", "G₀W₀@r²SCAN quasiparticle energies without the basis correction, with their ground state (22 atoms, 30 k-points, 683 bands, 100 eV screening cutoff): 4.2 min on 4 vCPUs (Intel Xeon).", "G₀W₀@r²SCAN quasiparticle energies with the basis correction, with their ground state (22 atoms, 30 k-points, 495 bands, 100 eV screening cutoff): 4.2 min on 4 vCPUs (Intel Xeon).", "r²SCAN single point (22 atoms, 36 k-points): 11 s on 4 vCPUs (AMD EPYC).", "r²SCAN single point (22 atoms, 150 k-points): 11 s on 16 vCPUs (AMD EPYC).", "r²SCAN single point with band energies, 2 runs (22 atoms, 36 k-points): 9 s (bands at 101 k-points) and 9 s (bands at 51 k-points) on 16 vCPUs (AMD EPYC).", "r²SCAN single point with band energies (22 atoms, 36 k-points, bands at 24 k-points): 15 s on 4 vCPUs (AMD EPYC).", "r²SCAN+SOC single point with band energies (22 atoms, 36 k-points, with a search for the band edges over many further k-points): 18 s on 16 vCPUs (AMD EPYC).", "r²SCAN single point with band energies (22 atoms, 36 k-points, bands at 2 k-points): 8 s on 4 vCPUs (AMD EPYC).", "Together these used 69 vCPU-minutes."]}}